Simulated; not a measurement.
{"material": "Lu4Rh7Ge6", "space_group": "Im-3m (229)", "method": "Plane-wave PAW DFT in our DFT code, on a perfect, fully ordered crystal, which may really be disordered, or stable only at another pressure or temperature. The main method, r²SCAN, relaxed it at 0 K within its space group, and searched its primitive cell for a lower electronic or magnetic state. Its Fermi surface is in r²SCAN, PBEsol, LAK (the meta-GGA of Lebeda, Aschebrock and Kümmel), HSE06 and r²SCAN with spin–orbit coupling, all from that structure and any moments, with no further search. Spin–orbit coupling is left out unless it's named. The interpolated bands were cut into sheets at a row of energies, for a thermal mean at 295 K, and Chambers's formula was summed over the electrons' semiclassical orbits on them, without magnetic breakdown. Except in any section on phonons, the scattering isn't calculated. Every state is assumed to have either the same mean free path λ or the same relaxation time, whose size then cancels from the weak-field Hall coefficient. In r²SCAN, PBEsol, LAK, HSE06 and r²SCAN with spin–orbit coupling the sheets are the program's coarser ones, since the run with the usual ones failed. The Hall tensors for assumed scattering in r²SCAN, PBEsol, LAK, HSE06 and r²SCAN with spin–orbit coupling, at 295 K, and any bands' parts of them, come instead from further runs, in which our own code summed the weak-field limit of Chambers's formula over the sheets' triangles, with no orbits. Those sheets were cut at the usual accuracy, though in r²SCAN and r²SCAN with spin–orbit coupling without the program's optional refinement.", "definitions": "The Hall tensor R is that of E = (R B) × J, and is negative for electrons. Its mean is a third of its trace. The Hall density is 1/|eR|, from that mean, and counts the carriers only for a single round pocket. ρλ is the resistivity times an equal path, and its mean is that of the mean conductivity. The Hall mobility is the size of the mean R over the mean resistivity, so in an anisotropic metal it mixes directions. It's left out where the anisotropy is extreme, or puts it above the mobility for every choice of axes. The ballistic conductance is per area of the named plane. x lies along a, y in the plane of a and b, and z at right angles to both.", "tests": "Our tests, as shares of a Hall tensor's largest component (or of 0.5e-10 m³/C, if that is more), for assumed scattering: in the main method, finer meshes and sheets moved about 4,000 metals' tensors at 0 K by a median 0.3%, about one in 100 by over 10%, and the worst by 56%. Our own sum over the triangles stands in for the orbits where the usual sheets failed, where ρλ differs over tenfold between directions, or where the tensors at 0 and 295 K lie very far apart. In PBEsol, VASP with BoltzTraP2 repeated 131 cells of up to 8 atoms within a median 2.5% for equal paths and 5% for equal times, though a tenth were over about 20% off, and the worst 73%. The finer settings moved the mean transverse magnetoresistance at 100 T nm by a median 0.3% of itself and up to 20%, where it's over 0.001%. HSE06's k-mesh is twice as coarse as the others', and neither it nor the phonons' meshes were tested.", "lab_check": "Our Hall coefficients missed their lab check, which was fixed beforehand for equal paths. In 15 nonmagnetic compounds at room temperature, two of them silicides and none an aluminide, the main method's differed from the measured ones by a median 59%, with one sign wrong, and 5 of 14 elements' signs were wrong too. For equal times the compounds' differed by 57%, with no sign wrong. With the phonons' own scattering they differed by 39%, with no sign wrong, in the 14 that gave a value. Most of the measurements are of films or were read off figures, and three doubtful ones were left out. Other studies of three of our worst misses, which we looked for only afterwards, differ from those used by up to tenfold and lie nearer to ours, so these figures may overstate our errors up to twofold.", "doubts": ["Some of these results are doubtful; see the notes after them."], "with_the_phonons'_scattering": "Its phonons weren't calculated, so its stability is unchecked too.", "Hall_coefficient_at_295_K_for_assumed_scattering_1e-10_m3_C": {"r²SCAN": {"equal_mean_free_paths": 4.45, "equal_relaxation_times": -0.215}, "PBEsol": {"equal_mean_free_paths": 5.11, "equal_relaxation_times": 0.144}, "LAK": {"equal_mean_free_paths": 4.57, "equal_relaxation_times": 0.359}, "HSE06": {"equal_mean_free_paths": 3.12, "equal_relaxation_times": -0.644}, "r²SCAN with spin–orbit coupling": {"equal_mean_free_paths": 3.45, "equal_relaxation_times": -1.32}}, "its_mean_for_equal_paths": {"sign": "All 5 methods with a value have it positive, though they share that assumption.", "range_across_methods_1e-10_m3_C": 1.99, "as_percent_of_their_mean_size": 48.0, "equal_times_give_the_opposite_sign_in": ["r²SCAN", "HSE06", "r²SCAN with spin–orbit coupling"]}, "from_that_mean": {"PBEsol": {"sign": "as of holes", "Hall_density_1e22_per_cm3": 1.22, "Hall_density_per_atom": 0.202, "Hall_mobility_for_each_nm_of_path_cm2_V_s": 2.43}, "LAK": {"sign": "as of holes", "Hall_density_1e22_per_cm3": 1.37, "Hall_density_per_atom": 0.226, "Hall_mobility_for_each_nm_of_path_cm2_V_s": 2.07}}, "by_band_in_r²SCAN_for_equal_paths": {"about": "The bands near the Fermi level, upwards in energy, but for those with next to no part. Two that a screw axis sticks together on a face of the zone count as one.", "bands": [{"percent_of_the_conductivity": 0.3, "part_of_the_mean_Hall_coefficient_1e-10_m3_C": 0.121}, {"percent_of_the_conductivity": 25.5, "part_of_the_mean_Hall_coefficient_1e-10_m3_C": 6.7}, {"percent_of_the_conductivity": 52.5, "part_of_the_mean_Hall_coefficient_1e-10_m3_C": 0.562}, {"percent_of_the_conductivity": 21.7, "part_of_the_mean_Hall_coefficient_1e-10_m3_C": -2.94}]}, "magnetoresistance": {"about": "The rise of the resistivity in a field, in % and to no finer than 0.001, for equal paths. It depends only on the field times the path. A mean is over fields and currents along x, y and z. These values have no lab check.", "transverse_mean": {"r²SCAN": {"100 T nm": 2.7, "1000 T nm": 60.0}, "PBEsol": {"100 T nm": 2.7, "1000 T nm": 62.0}, "LAK": {"100 T nm": 2.6, "1000 T nm": 60.0}, "HSE06": {"100 T nm": 2.3, "1000 T nm": 51.0}, "r²SCAN with spin–orbit coupling": {"100 T nm": 2.1, "1000 T nm": 56.0}}, "longitudinal_mean": {"r²SCAN": {"100 T nm": 1.3, "1000 T nm": 19.0}, "PBEsol": {"100 T nm": 1.4, "1000 T nm": 19.0}, "LAK": {"100 T nm": 1.3, "1000 T nm": 19.0}, "HSE06": {"100 T nm": 1.2, "1000 T nm": 19.0}, "r²SCAN with spin–orbit coupling": {"100 T nm": 0.98, "1000 T nm": 18.0}}}, "Fermi_surface": {"r²SCAN": {"rho_lambda_1e-16_ohm_m2": 22.1, "mean_speed_1e5_m_s": 3.75, "ballistic_conductance_1e15_S_m2": {"(001)": 0.324, "(110)": 0.342, "(111)": 0.345}}, "PBEsol": {"rho_lambda_1e-16_ohm_m2": 21.0, "mean_speed_1e5_m_s": 3.56, "ballistic_conductance_1e15_S_m2": {"(001)": 0.338, "(110)": 0.359, "(111)": 0.361}}, "LAK": {"rho_lambda_1e-16_ohm_m2": 22.0, "mean_speed_1e5_m_s": 3.85, "ballistic_conductance_1e15_S_m2": {"(001)": 0.326, "(110)": 0.342, "(111)": 0.345}}, "HSE06": {"rho_lambda_1e-16_ohm_m2": 24.6, "mean_speed_1e5_m_s": 4.45, "ballistic_conductance_1e15_S_m2": {"(001)": 0.293, "(110)": 0.306, "(111)": 0.31}}, "r²SCAN with spin–orbit coupling": {"rho_lambda_1e-16_ohm_m2": 23.3, "mean_speed_1e5_m_s": 3.65, "ballistic_conductance_1e15_S_m2": {"(001)": 0.308, "(110)": 0.324, "(111)": 0.327}}}, "at_0_K": {"Hall_coefficient_1e-10_m3_C": {"r²SCAN": {"equal_mean_free_paths": 4.28, "equal_relaxation_times": -0.252}}, "largest_change_of_a_component_with_finer_meshes_and_sheets_in_r²SCAN": {"equal_mean_free_paths": {"1e-10_m3_C": 0.014, "percent_of_the_largest_component": 0.3}, "equal_relaxation_times": {"1e-10_m3_C": 0.009, "percent_of_the_largest_component": 3.5}}}, "copper_calculated_likewise": {"Hall_coefficient_at_295_K_1e-10_m3_C": {"with_the_phonons'_scattering": {"r²SCAN": -0.399, "PBEsol": -0.389, "RPBE": -0.477}, "equal_mean_free_paths": {"r²SCAN": -0.357, "PBEsol": -0.358, "LAK": -0.35, "HSE06": -0.375}, "equal_relaxation_times": {"r²SCAN": -0.452, "PBEsol": -0.453, "LAK": -0.444, "HSE06": -0.472}}, "transverse_magnetoresistance_at_100_T_nm_percent": {"r²SCAN": 0.027, "PBEsol": 0.027, "LAK": 0.027, "HSE06": 0.028}}, "structure_in_r²SCAN": {"conventional_cell": {"lengths_A": [8.258, 8.258, 8.258], "angles_deg": [90.0, 90.0, 90.0]}, "primitive_vectors_A": [[-4.129, 4.129, 4.129], [4.129, -4.129, 4.129], [4.129, 4.129, -4.129]], "fractional_sites": [["Lu", 0.5, 0.5, 0.5], ["Lu", 0.0, 0.0, 0.5], ["Lu", 0.0, 0.5, 0.0], ["Lu", 0.5, 0.0, 0.0], ["Rh", 0.0, 0.0, 0.0], ["Rh", 0.5, 0.75, 0.25], ["Rh", 0.5, 0.25, 0.75], ["Rh", 0.25, 0.5, 0.75], ["Rh", 0.75, 0.5, 0.25], ["Rh", 0.75, 0.25, 0.5], ["Rh", 0.25, 0.75, 0.5], ["Ge", 0.0, 0.319, 0.319], ["Ge", 0.0, 0.681, 0.681], ["Ge", 0.319, 0.0, 0.319], ["Ge", 0.681, 0.0, 0.681], ["Ge", 0.319, 0.319, 0.0], ["Ge", 0.681, 0.681, 0.0]]}, "notes_on_the_results": {"doubts": ["In HSE06 the program warned of a possible lower state, with a gap or unpaired spins, though true metals can get that warning too. None was searched for.", "The mean Hall coefficient's sign depends on the scattering: r²SCAN's for equal paths is the opposite of that for equal times, and so may be wrong."]}, "run_times": ["r²SCAN relaxation of the crystal, with a search for lower electronic states, in our DFT code (17 atoms): 128 s on 32 vCPUs (Intel Xeon).", "r²SCAN Fermi sheets at 295 K, with their orbits in a magnetic field, in our DFT code, in which at least one calculation stopped for want of memory: 160 s on 16 vCPUs (Intel Xeon).", "r²SCAN Fermi sheets at 295 K, with their orbits in a magnetic field, in our DFT code (17 atoms): 190 s on 16 vCPUs (Intel Xeon).", "r²SCAN Fermi sheets at 0 K, with their orbits in a magnetic field, in our DFT code, 2 runs (17 atoms): 88 to 106 s each on 16 vCPUs (Intel Xeon).", "PBEsol Fermi sheets at 295 K, with their orbits in a magnetic field, in our DFT code, in which at least one calculation stopped for want of memory: 103 s on 16 vCPUs (Intel Xeon).", "PBEsol Fermi sheets at 295 K, with their orbits in a magnetic field, in our DFT code (17 atoms): 65 s on 16 vCPUs (Intel Xeon).", "LAK Fermi sheets at 295 K, with their orbits in a magnetic field, in our DFT code, in which at least one calculation stopped for want of memory: 99 s on 16 vCPUs (AMD EPYC).", "LAK Fermi sheets at 295 K, with their orbits in a magnetic field, in our DFT code (17 atoms): 48 s on 16 vCPUs (AMD EPYC).", "HSE06 Fermi sheets at 295 K, with their orbits in a magnetic field, in our DFT code, in which at least one calculation stopped for want of memory: 197 s on 16 vCPUs (Intel Xeon).", "HSE06 Fermi sheets at 295 K, with their orbits in a magnetic field, in our DFT code (17 atoms): 74 s on 16 vCPUs (Intel Xeon).", "r²SCAN with spin–orbit coupling Fermi sheets at 295 K, with their orbits in a magnetic field, in our DFT code, in which at least one calculation stopped for want of memory: 269 s on 16 vCPUs (Intel Xeon).", "r²SCAN with spin–orbit coupling Fermi sheets at 295 K, with their orbits in a magnetic field, in our DFT code (17 atoms): 65 s on 16 vCPUs (AMD EPYC).", "r²SCAN Fermi sheets at 295 K, for the sum over their triangles, in our DFT code (17 atoms): 124 s on 16 vCPUs (AMD EPYC).", "PBEsol Fermi sheets at 295 K, for the sum over their triangles, in our DFT code, in which at least one calculation stopped for want of memory, 2 runs: 67 to 78 s each on 16 vCPUs (AMD EPYC).", "PBEsol Fermi sheets at 295 K, for the sum over their triangles, in our DFT code, 2 runs (17 atoms): 104 to 359 s each on 32 vCPUs (AMD EPYC).", "LAK Fermi sheets at 295 K, for the sum over their triangles, in our DFT code, 2 runs (17 atoms): 296 to 478 s each on 16 vCPUs (Intel Xeon).", "HSE06 Fermi sheets at 295 K, for the sum over their triangles, in our DFT code, 2 runs (17 atoms): 101 to 403 s each on 16 vCPUs (AMD EPYC, Intel Xeon).", "r²SCAN with spin–orbit coupling Fermi sheets at 295 K, for the sum over their triangles, in our DFT code (17 atoms): 107 s on 16 vCPUs (AMD EPYC)."]}